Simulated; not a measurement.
{"formula": "C2H2CuN3", "space_group": "P-1", "property": "spin–orbit splittings at the band edges", "method": {"name": "r²SCAN with spin–orbit coupling", "program": "dft", "known_error": "In our tests on 11 semiconductors with no atom heavier than tellurium, r²SCAN's split-off energies were typically 5% under the measured ones (in Carrier and Wei, arXiv:cond-mat/0403409), while its gaps are usually too narrow, and its spin splittings have had only one test against measurement (Sakano et al., arXiv:1205.3005)."}, "notes": ["The bands, and so the gap, were made self-consistent with spin–orbit coupling, with no atom moved.", "The crystal has an inversion, which with time reversal keeps every level twofold, so no band's spins are split.", "Coordinates of k are in the reciprocal axes of the conventional cell.", "The remaining notes are on the crystal's structure and ground state.", "The gap in r²SCAN+rVV10 is typically 20 to 30% too narrow, by our tests."], "structure": {"cell": {"a": 7.593, "b": 8.417, "c": 10.453, "alpha": 79.82, "beta": 78.66, "gamma": 81.54}, "sites": [["Cu", "2i", 0.0796, 0.1631, 0.472], ["Cu", "2i", 0.1755, 0.6053, 0.7564], ["Cu", "2i", 0.3604, 0.9185, 0.9714], ["Cu", "2i", 0.4153, 0.3222, 0.2648], ["C", "2i", 0.0556, 0.1429, 0.094], ["C", "2i", 0.1773, 0.6031, 0.3701], ["C", "2i", 0.217, 0.016, 0.23], ["C", "2i", 0.2371, 0.0893, 0.7205], ["C", "2i", 0.2599, 0.4675, 0.0208], ["C", "2i", 0.3068, 0.4517, 0.5151], ["C", "2i", 0.3425, 0.9211, 0.5902], ["C", "2i", 0.4159, 0.3358, 0.876], ["N", "2i", 0.0002, 0.2087, 0.2033], ["N", "2i", 0.1061, 0.1257, 0.2921], ["N", "2i", 0.117, 0.6657, 0.4807], ["N", "2i", 0.1915, 0.0212, 0.1052], ["N", "2i", 0.2029, 0.5664, 0.5756], ["N", "2i", 0.2305, 0.0598, 0.5989], ["N", "2i", 0.2804, 0.4578, 0.8911], ["N", "2i", 0.297, 0.4688, 0.3859], ["N", "2i", 0.3461, 0.9776, 0.7832], ["N", "2i", 0.3732, 0.3605, 0.0821], ["N", "2i", 0.4155, 0.8677, 0.6973], ["N", "2i", 0.4748, 0.2736, 0.9873], ["H", "2i", -0.004, 0.1812, 0.0062], ["H", "2i", 0.135, 0.6552, 0.2774], ["H", "2i", 0.1634, 0.1932, 0.7627], ["H", "2i", 0.1604, 0.5524, 0.07], ["H", "2i", 0.3186, 0.9338, 0.2744], ["H", "2i", 0.3696, 0.8587, 0.5055], ["H", "2i", 0.3909, 0.3552, 0.5642], ["H", "2i", 0.4715, 0.2935, 0.7832]], "relaxed_in": "r²SCAN+rVV10", "starting_structure": "a measured one from the Crystallography Open Database"}, "values": {"r²SCAN_gap_without_the_coupling_eV": 2.15, "r²SCAN_gap_with_the_coupling_eV": 2.13, "valence_top_at": "Γ", "conduction_bottom_at": "zone-boundary point k = (0.5, 0, 0.5)", "valence_spin_splitting_meV": 0, "valence_spin_splitting_coefficient_α_eV_Å": 0, "conduction_spin_splitting_meV": 0, "conduction_spin_splitting_coefficient_α_eV_Å": 0}, "ground_state": {"method": "r²SCAN+rVV10", "program": "dft", "energy_above_hull_meV_per_atom": 212, "magnetic_order": "none"}, "notes_on_the_results": {"notes": ["Without the coupling, neither edge is a threefold level that lies clear of the other bands, so no split-off energy is given.", "The remaining notes are on the crystal's structure and ground state.", "Its volume ends 8% smaller than in the measured structure from which it began. The calculation leaves out thermal and zero-point expansion."]}, "run_times": {"this_property": ["r²SCAN single point, 2 runs (64 atoms): 10 s (18 k-points) and 30 s (72 k-points) on 16 vCPUs (AMD EPYC).", "r²SCAN single point with band energies, 2 runs (64 atoms, 18 k-points): 22 s (bands at 37 k-points) and 37 s (bands at 81 k-points) on 16 vCPUs (AMD EPYC).", "r²SCAN+SOC single point with band energies (64 atoms, 18 k-points, with a search for the band edges over many further k-points): 49 s on 16 vCPUs (AMD EPYC).", "Together these used 39 vCPU-minutes."]}}